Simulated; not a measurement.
{"formula": "Ge3SiO8", "space_group": "P3_221", "property": "point defect", "of": {"defect": "Si vacancy"}, "method": {"name": "r²SCAN supercell at one k-point, searched from several starting structures in PBEsol, corrected for its size, and set against HSE06's band edges", "program": "VASP 6.6.1, with our DFT code for the band edges and the permittivity, and pydefect 0.10.1 for the correction", "known_error": "This sort of defect wasn't checked systematically, but donors' levels deeper than 0.1 eV were 0.4 eV from measured ones on average, and anion vacancies' 0.6 eV; formation energies were 0.5 eV off for Schottky and Frenkel pairs, nearly all in halides, and a like calculation of neutral oxygen vacancies was 0.8 eV off."}, "notes": ["Charges from +4 to −4 were calculated, in a supercell of 72 atoms whose images lie 9.9 Å apart. There, at one mean-value k-point, away from Γ, VASP relaxed 64 defect structures with PBEsol, and then, with r²SCAN, the best at each charge that the defect held. A relaxation stops, often at its first step in the second functional, once it is predicted to gain under 4 meV more in the first or 8 meV in the second, and that gain is counted. One that runs out of steps may have up to 50 meV left. The size correction (after Kumagai and Oba) uses a static permittivity of 5.5 to 5.7 by axis.", "Only the nearest neighbours are listed, so longer bonds may be left out.", "The remaining notes are on the crystal's structure and ground state.", "The gap in r²SCAN is typically 20 to 30% too narrow, by our tests."], "caution": "Some of these results are doubtful; see the notes after them.", "structure": {"cell": {"a": 9.944, "c": 5.6}, "sites": [["Ge", "3a", 0.2703, 0, "2/3"], ["Ge", "6c", 0.2274, 0.73, 0.0142], ["Si", "3a", 0.7774, 0, "2/3"], ["O", "6c", 0.0523, 0.7101, 0.109], ["O", "6c", 0.0579, 0.1987, 0.0944], ["O", "6c", 0.1476, 0.4494, 0.4339], ["O", "6c", 0.1943, 0.5485, 0.9233]], "relaxed_in": "r²SCAN", "starting_structure": "an ordered model of a disordered alloy, made by putting other elements into a structure from the Materials Project or the Crystallography Open Database and relaxing it with the learned potential PET-OMat"}, "values": {"stable_charges": null, "transition_levels": null, "formation_energy_with_fermi_level_at_valence_band_top_eV": null, "formation_energy_with_fermi_level_in_mid_gap_eV": null}, "ground_state": {"method": "r²SCAN", "program": "our DFT code", "energy_above_hull_meV_per_atom": 51, "magnetic_order": "none"}, "notes_on_the_results": {"notes": ["The band edges are HSE06's, by our DFT code, 5.9 eV apart. Aligned by the mean electrostatic potential, HSE06's valence-band top lies 0.86 eV below r²SCAN's, and its conduction-band bottom 0.37 eV above r²SCAN's, whose gap is 4.63 eV with the supercell's settings. Unless it is said below, a deep level stays put while those edges move, so its depth changes by that edge's shift.", "The defect's levels aren't settled, since at a charge of −3 and −4 the whole cell rearranged. Started from the same rearrangement, the perfect supercell gains nothing that matters in PBEsol, so the rearrangement is the defect's own, and reaches too far for this cell.", "The study goes on without counting those runs of the defect, so none of the numbers below is settled. That leaves no calculated state at a charge of −3 and −4, though one there may be stable. It may lie far lower, so any formation energy below may be far too high, and any charge beyond those that were calculated is a guess. As the Fermi level rises through the gap, the defect's charge goes from +4 to +3, then +1, then 0, then −1, then −2. (+4/+3) lies 0.09 eV above the valence-band top and 5.76 eV below the conduction-band bottom. (+3/+1) lies 2.00 eV above the valence-band top and 3.85 eV below the conduction-band bottom. It takes more than one electron at once (negative U), and there the charge +2 lies 0.25 eV higher. (+1/0) lies 2.13 eV above the valence-band top and 3.72 eV below the conduction-band bottom. (0/−1) lies 3.13 eV above the valence-band top and 2.72 eV below the conduction-band bottom. (−1/−2) lies 3.75 eV above the valence-band top and 2.11 eV below the conduction-band bottom.", "At a charge of −2, one O atom nearby moves 1.3 Å away from the site, and then has 2 Ge at 1.75 to 1.92 Å, while 5 other O atoms move 0.7 to 1.2 Å, and two O have formed a bond of 1.47 Å. At a charge of −1, with one unpaired electron and 79% of the atoms' spin on two O, its 4 nearest O (at first 1.62 Å away) move by up to 0.1 Å outwards and 0.4 Å inwards, and two O have formed a bond of 1.41 Å. At a charge of 0, one O atom nearby moves 1.3 Å, and then has 1 O at 1.48 Å, while one other O atom moves 1.2 Å, and 4 atoms have between them formed 2 O–O bonds of 1.49 Å. At a charge of +1, with one unpaired electron and 94% of the atoms' spin on four O, one O atom nearby moves 1.4 Å, and then has 1 O at 1.42 Å, while one other O atom moves 1.4 Å, and 4 atoms have between them formed 2 O–O bonds of 1.42 Å. At a charge of +3, with one unpaired electron and 83% of the atoms' spin on two O, one O atom nearby moves 1.6 Å, and then has 1 O at 1.35 Å, while 2 other O atoms move 1.2 to 1.3 Å, and 4 atoms have between them formed 2 O–O bonds of 1.23 to 1.35 Å.", "Formation energy, not settled: 7.20 eV with the Fermi level in mid-gap (0.97 eV at the valence-band top and 2.37 eV at the conduction-band bottom), under the conditions of growth that favour the defect most, with a chemical potential, counted from the element at 0 K, of −6.86 eV for Si, in equilibrium with O₂ gas at 1000 K and 1 bar and solid SiO₂ from the Materials Project. Under the conditions that favour it least, it costs 3.25 eV more. These energies put the crystal 51 meV per atom above its competing phases of other formulas, so it is taken as level with them, which narrows the chemical potentials' range or fixes them.", "At a charge of −1 the defect can capture a hole from the valence-band top, which frees 3.13 eV. Its luminescence isn't settled, since its levels aren't, so these numbers are only for information. The atoms then rearrange, by 13.9 amu^½ Å in mass-weighted distance, and give 2.01 eV to phonons, so the emission peaks at 1.12 eV. Of that relaxation, 0.29 eV is the correction for the cell's size, mostly for the ions' polarisation beyond it. The motion and its forces are only those within the cell. An atom moves by 1.5 Å or more, so that distance is too long if a like site lies nearer. By the forces that set off that motion, the phonons' mean energy is 27 meV, and so the Huang–Rhys factor is 75. That makes the band 0.55 eV wide at half its height in the cold, and 0.79 eV at 300 K. The two states' parabolas cross 0.16 eV up, which is the classical barrier to capture without light. Any error in HSE06's gap passes into these energies.", "At a charge of 0, −2, −3 and −4 at least one starting structure didn't settle, or rearranged the whole cell, and is left out. At a charge of −2 or above, the vacancy's holes can bond the anions around it in many ways. So further starting structures brought those anions together, or moved one towards the empty site. The most promising new structures, if any, were also relaxed in r²SCAN, and count where it finds them clearly lower. A still lower one isn't ruled out. That near the valence-band top, and at so high a charge, (+4/+3) may not lie in the gap at all, given the error of the correction for the cell's size.", "These further numbers aren't settled. States at a charge of −3 and −4 aren't counted, since the whole cell rearranged. If they are counted, then by r²SCAN's own states, at +4, +3, +2, +1, 0, −1, −2, −3 and −4, (−2/−4) lies 1.24 eV below the conduction-band bottom, and the uncounted state at a charge of −3 misses being stable by 0.29 eV."]}, "run_times": {"this_property": ["Our DFT code, r²SCAN single point (36 atoms, 36 k-points): 34 s on 4 vCPUs (Intel Xeon 6975P-C).", "Our DFT code, HSE06 single point with band energies (36 atoms, 16 k-points, bands at 2 k-points): 92 s on 16 vCPUs (AMD EPYC).", "Our DFT code, r²SCAN single point with band energies (36 atoms, 36 k-points, bands at 4 k-points): 26 s on 4 vCPUs (AMD EPYC).", "Our DFT code, r²SCAN DFPT Γ-point phonons, permittivity and Born charges with their ground state (36 atoms, 36 k-points, further k-points of its own for the field's response): 3.3 min on 16 vCPUs (AMD EPYC).", "pydefect, finite-size charge corrections, 66 runs: 2 to 4 s each on 4 vCPUs, summing to 2.9 min.", "Its runs, timed or not, include those on the perfect crystal, and any on an element, but not those behind its hull of competing phases."]}}